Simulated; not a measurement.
{"series": "The resistivity of foreign atoms on the Nb site of Nb", "what_changes": "the foreign element", "about": "These values are gathered from the members' own records, and the series may have further members that aren't given here. A pair of members is compared in the methods that have both. The methods disagree on it if two put it in opposite orders, each by more than any stated margin, and it's otherwise too close to tell if one is within that margin. Signs are counted likewise. A percentage is null where the mean size is within the margin. Agreement between methods doesn't show that they're right.", "quantities": [{"quantity": "the added resistivity in the dilute limit, in µΩ·cm per at.%, as a mean over directions", "methods_and_checks": ["The cold residual resistivity of a lone relaxed defect, by plane-wave PAW DFT, with no spin–orbit coupling. This method passed its lab check on elemental metals. The main method differed from the measured residual resistivities of 67 solutes and vacancies, in 12 elemental metals, by 30% on average, where our limit for passing is 35%. The 6 vacancies were off by a factor of 1.6 on average (5 too high), and the 12 solutes in cobalt by a factor of 1.6 on average (11 too low). The worst was a magnetic solute, too low by a factor of 4.9 in r²SCAN, but within a quarter in three other functionals. The main method differed from 6 less certain values, among them Ru's only two, by a factor of 2.3 on average. We found no measurement for Rh, Ir or a compound."], "members": [{"member": "H bound to a vacancy on the Nb site", "r²SCAN": 4.96, "PBEsol": 4.68, "RPBE": 4.91, "LAK": 5.49}, {"member": "Li", "r²SCAN": 3.79, "PBEsol": 3.72, "RPBE": 3.82, "LAK": 4.0}, {"member": "Be", "r²SCAN": 4.54, "PBEsol": 4.36, "RPBE": 4.53, "LAK": 4.9}, {"member": "B", "r²SCAN": 5.71, "PBEsol": 5.48, "RPBE": 5.67, "LAK": 6.13}, {"member": "C beside a vacancy on the Nb site", "note": "In r²SCAN it's only metastable, since the same atoms are 0.50 eV lower as a pair: C in a hole 3.9 Å from a vacancy on the Nb site.", "r²SCAN": 8.17, "PBEsol": 7.75, "RPBE": 8.06, "LAK": 8.91}, {"member": "N bound to a vacancy on the Nb site", "note": "In r²SCAN it's only metastable, since the same atoms are 0.10 eV lower as a pair: N in a hole 3.9 Å from a vacancy on the Nb site.", "r²SCAN": 8.47, "PBEsol": 8.08, "RPBE": 8.38, "LAK": 9.2}, {"member": "O bound to a vacancy on the Nb site", "r²SCAN": 7.61, "PBEsol": 7.22, "RPBE": 7.51, "LAK": 8.31}, {"member": "F bound to a vacancy on the Nb site", "r²SCAN": 5.9, "PBEsol": 5.6, "RPBE": 5.86, "LAK": 6.47}, {"member": "Mg", "r²SCAN": 4.47, "PBEsol": 4.34, "RPBE": 4.47, "LAK": 4.76}, {"member": "Al", "r²SCAN": 4.83, "PBEsol": 4.65, "RPBE": 4.82, "LAK": 5.2}, {"member": "Si", "r²SCAN": 4.97, "PBEsol": 4.78, "RPBE": 4.97, "LAK": 5.34}, {"member": "P", "r²SCAN": 5.1, "PBEsol": 4.89, "RPBE": 5.12, "LAK": 5.49}, {"member": "S", "r²SCAN": 6.91, "PBEsol": 6.6, "RPBE": 6.88, "LAK": 7.48}, {"member": "Cl bound to a vacancy on the Nb site", "r²SCAN": 6.03, "PBEsol": 5.76, "RPBE": 6.01, "LAK": 6.58}, {"member": "Ar bound to a vacancy on the Nb site", "r²SCAN": 6.53, "PBEsol": 6.14, "RPBE": 6.45, "LAK": 7.22}, {"member": "Ca", "r²SCAN": 5.3, "PBEsol": 5.03, "RPBE": 5.28, "LAK": 5.84}, {"member": "Sc", "r²SCAN": 2.46, "PBEsol": 2.34, "RPBE": 2.52, "LAK": 2.68}, {"member": "Ti", "r²SCAN": 1.04, "PBEsol": 0.956, "RPBE": 1.0, "LAK": 1.12}, {"member": "V", "note": "It has a moment only in r²SCAN, and r²SCAN tends to overstate metals' moments.", "r²SCAN": 1.26, "PBEsol": 0.289, "RPBE": 0.283}, {"member": "Cr", "note": "It has a moment only in r²SCAN and RPBE, and r²SCAN tends to overstate metals' moments.", "r²SCAN": 2.06, "PBEsol": 0.443, "RPBE": 1.27}, {"member": "Mn", "note": "It has a moment only in r²SCAN, PBEsol and RPBE, and r²SCAN tends to overstate metals' moments.", "r²SCAN": 2.58, "PBEsol": 1.21, "RPBE": 1.81}, {"member": "Fe", "note": "It has a moment only in r²SCAN and RPBE, and r²SCAN tends to overstate metals' moments.", "r²SCAN": 2.21, "PBEsol": 1.73, "RPBE": 1.92}, {"member": "Co", "note": "It has a moment only in r²SCAN, and r²SCAN tends to overstate metals' moments.", "r²SCAN": 2.88, "PBEsol": 2.48, "RPBE": 2.55}, {"member": "Cu", "r²SCAN": 3.67, "PBEsol": 3.57, "RPBE": 3.67, "LAK": 3.92}, {"member": "Zn", "r²SCAN": 4.3, "PBEsol": 4.17, "RPBE": 4.3, "LAK": 4.61}, {"member": "Ga", "r²SCAN": 4.83, "PBEsol": 4.66, "RPBE": 4.83, "LAK": 5.2}, {"member": "Ge", "r²SCAN": 5.11, "PBEsol": 4.91, "RPBE": 5.11, "LAK": 5.49}, {"member": "As", "r²SCAN": 5.25, "PBEsol": 5.04, "RPBE": 5.26, "LAK": 5.63}, {"member": "Se", "r²SCAN": 5.47, "PBEsol": 5.26, "RPBE": 5.51, "LAK": 5.9}, {"member": "Br", "r²SCAN": 6.23, "PBEsol": 5.95, "RPBE": 6.25, "LAK": 6.79}, {"member": "Y", "r²SCAN": 3.75, "PBEsol": 3.44, "RPBE": 3.7, "LAK": 4.32}, {"member": "Mo", "r²SCAN": 0.466, "PBEsol": 0.434, "RPBE": 0.458, "LAK": 0.522}, {"member": "Ru", "r²SCAN": 1.5, "PBEsol": 1.45, "RPBE": 1.5, "LAK": 1.6}, {"member": "Rh", "r²SCAN": 1.94, "PBEsol": 1.88, "RPBE": 1.94, "LAK": 2.06}, {"member": "Pd", "r²SCAN": 2.57, "PBEsol": 2.51, "RPBE": 2.58, "LAK": 2.72}, {"member": "Ag", "r²SCAN": 3.45, "PBEsol": 3.37, "RPBE": 3.47, "LAK": 3.66}, {"member": "Cd", "r²SCAN": 4.43, "PBEsol": 4.3, "RPBE": 4.44, "LAK": 4.78}, {"member": "In", "r²SCAN": 5.18, "PBEsol": 4.99, "RPBE": 5.17, "LAK": 5.63}, {"member": "Sn", "r²SCAN": 5.61, "PBEsol": 5.4, "RPBE": 5.61, "LAK": 6.08}, {"member": "Sb", "r²SCAN": 5.79, "PBEsol": 5.56, "RPBE": 5.79, "LAK": 6.26}, {"member": "Te", "r²SCAN": 5.84, "PBEsol": 5.59, "RPBE": 5.84, "LAK": 6.3}, {"member": "I", "r²SCAN": 5.97, "PBEsol": 5.69, "RPBE": 5.97, "LAK": 6.47}, {"member": "La", "r²SCAN": 4.66, "PBEsol": 4.33, "RPBE": 4.49, "LAK": 5.18}, {"member": "Hf", "r²SCAN": 1.01, "PBEsol": 0.924, "RPBE": 1.02, "LAK": 1.18}, {"member": "Ta", "note": "Spin–orbit coupling, which these values lack, raises the small cell's by 27%.", "r²SCAN": 0.165, "PBEsol": 0.144, "RPBE": 0.162, "LAK": 0.221}, {"member": "W", "r²SCAN": 0.425, "PBEsol": 0.39, "RPBE": 0.411, "LAK": 0.496}, {"member": "Re", "r²SCAN": 1.04, "PBEsol": 0.978, "RPBE": 1.02, "LAK": 1.15}, {"member": "Os", "r²SCAN": 1.49, "PBEsol": 1.43, "RPBE": 1.48, "LAK": 1.61}, {"member": "Ir", "r²SCAN": 1.89, "PBEsol": 1.83, "RPBE": 1.88, "LAK": 2.02}, {"member": "Pt", "r²SCAN": 2.45, "PBEsol": 2.38, "RPBE": 2.45, "LAK": 2.6}, {"member": "Au", "r²SCAN": 3.26, "PBEsol": 3.18, "RPBE": 3.28, "LAK": 3.48}, {"member": "Pb", "r²SCAN": 5.85, "PBEsol": 5.63, "RPBE": 5.85, "LAK": 6.37}, {"member": "Bi", "r²SCAN": 6.32, "PBEsol": 6.07, "RPBE": 6.32, "LAK": 6.86}], "agreement": {"margin": 0.1, "PBEsol against r²SCAN": {"on_each_member's_sign": {"agree": 53, "disagree": 0}, "on_each_pair's_order": {"agree": 1312, "disagree": 20, "too_close_to_tell": 46}, "mean_difference": -0.259, "mean_absolute_difference_as_percent_of_the_mean_size": 6.3, "mean_absolute_difference_in_changes_between_members_as_percent_of_their_mean_size": 10.1}, "RPBE against r²SCAN": {"on_each_member's_sign": {"agree": 53, "disagree": 0}, "on_each_pair's_order": {"agree": 1321, "disagree": 13, "too_close_to_tell": 44}, "mean_difference": -0.0725, "mean_absolute_difference_as_percent_of_the_mean_size": 2.0, "mean_absolute_difference_in_changes_between_members_as_percent_of_their_mean_size": 5.9}, "LAK against r²SCAN": {"on_each_member's_sign": {"agree": 48, "disagree": 0}, "on_each_pair's_order": {"agree": 1092, "disagree": 0, "too_close_to_tell": 36}, "mean_difference": 0.365, "mean_absolute_difference_as_percent_of_the_mean_size": 8.5, "mean_absolute_difference_in_changes_between_members_as_percent_of_their_mean_size": 9.5}}}]}